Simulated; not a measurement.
{"formula": "C20H16N14Ni", "space_group": "P-1", "property": "effective masses", "method": {"name": "r²SCAN+rVV10 without spin–orbit coupling or phonons, as the bare bands' conductivity masses, averaged over each edge's carriers at 300 K", "program": "The DFT code and BoltzTraP2 26.3.1"}, "notes": ["A carrier's mass is the harmonic mean over directions.", "The distance to the next band is the least at one k-point, among the states within 0.1 eV of the edge.", "A density-of-states mass is that of one band with both spins which would hold as many carriers.", "The moments are held in their order, which a real crystal may have lost at 300 K. Another order, even of nearly the same energy, can halve or double a heavy mass.", "Values are capped at 50 mₑ. A heavier mass is only rough, and the interpolation's noise can make it far too light.", "Coordinates of k are in the reciprocal axes of the conventional cell.", "The remaining notes are on the crystal's structure and ground state.", "Without a U, the gap in r²SCAN+rVV10 of a compound with moments on an open d shell can be several times too narrow.", "r²SCAN+rVV10 can choose the wrong magnetic order, or give one to a crystal that really has none."], "caution": "Some of these results are doubtful; see the notes after them.", "values": {"electron_mass_mₑ": 12, "electron_masses_by_direction_mₑ": {"at 23° from [110]": 6.1, "at 15° from [1−11]": 20, "at 6° from [1−1−1]": 21}, "electron_density_of_states_mass_mₑ": 7.2, "effective_density_of_conduction_states_at_300_K_per_cm3": 4.8e+20, "conduction_bottom_at": "zone-boundary point k = (0.5, 0, 0)", "distance_to_the_next_conduction_band_of_its_spin_eV": 0.12, "distance_to_the_conduction_bottom_of_the_other_spin_eV": 0.04, "hole_mass_mₑ": "over 50", "hole_masses_by_direction_mₑ": {"along a": 26, "at 15° from the normal to the ab plane": "over 50", "at 7° from the normal to the ac plane": "over 50"}, "hole_density_of_states_mass_mₑ": 12, "effective_density_of_valence_states_at_300_K_per_cm3": 1e+21, "valence_top_at": "zone-boundary point k = (0.5, 0, 0.5)", "distance_to_the_next_valence_band_of_its_spin_eV": 0.48, "distance_to_the_valence_top_of_the_other_spin_eV": 0.4}, "structure": {"cell": {"a": 7.957, "b": 8.174, "c": 8.885, "alpha": 81.51, "beta": 66.03, "gamma": 85.27}, "sites": [["Ni", "1a", 0, 0, 0], ["C", "2i", 0.0878, 0.8368, 0.3094], ["C", "2i", 0.1514, 0.4285, 0.1317], ["C", "2i", 0.1872, 0.6339, 0.4641], ["C", "2i", 0.2293, 0.3022, 0.8523], ["C", "2i", 0.2819, 0.5088, 0.9869], ["C", "2i", 0.3029, 0.8665, 0.7034], ["C", "2i", 0.3226, 0.4427, 0.8415], ["C", "2i", 0.3819, 0.1684, 0.343], ["C", "2i", 0.4308, 0.0973, 0.197], ["C", "2i", 0.4796, 0.8133, 0.606], ["N", "2i", 0.0446, 0.9012, 0.2036], ["N", "2i", 0.0704, 0.291, 0.1361], ["N", "2i", 0.1103, 0.2285, 0.9957], ["N", "2i", 0.1317, 0.7841, 0.4328], ["N", "2i", 0.2396, 0.5039, 0.5053], ["N", "2i", 0.2654, 0.9283, 0.8444], ["N", "2i", 0.3977, 0.9476, 0.8949], ["H", "2i", 0.1089, 0.4736, 0.251], ["H", "2i", 0.1865, 0.8578, 0.6718], ["H", "2i", 0.2471, 0.2464, 0.7436], ["H", "2i", 0.2412, 0.2078, 0.4115], ["H", "2i", 0.346, 0.6191, 0.9906], ["H", "2i", 0.3316, 0.0745, 0.1481], ["H", "2i", 0.4215, 0.4954, 0.7222], ["H", "2i", 0.4964, 0.2429, 0.5042]], "relaxed_in": "r²SCAN+rVV10", "starting_structure": "a measured one from the Crystallography Open Database"}, "ground_state": {"method": "r²SCAN+rVV10", "program": "dft", "energy_above_hull_meV_per_atom": 324, "magnetic_order": "ferromagnetic", "kind_of_order_is_decided_in_this_method": false}, "notes_on_the_results": {"notes": ["The valence band comes within 0.02 eV of its top at the zone-boundary point k = (0.5, 0, 0) too.", "Holes, whose edge lies at the zone-boundary point k = (0.5, 0, 0.5): 25.7 mₑ along a, 810 at 15° from the normal to the ab plane and 1700 at 7° from the normal to the ac plane, with a harmonic mean of 74. Their band comes within 0.02 eV of that edge at the zone-boundary point k = (0.5, 0, 0), where the gap counts as direct. Their density-of-states mass, that of one band with both spins which would hold as many carriers as all their valleys do, is 12.0 mₑ. At the edge's own wavevector, the next band of its spin lies 0.48 eV lower. Among the states within 0.1 eV of the edge, that vertical distance is no smaller. The other spin's edge lies about 0.40 eV lower.", "The gap of these bands, 2.12 eV, is well under HSE06's, 3.61, but HSE06 can overstate the gaps of such compounds, so either may be the nearer.", "The remaining notes are on the crystal's structure and ground state.", "Its volume ends 6% smaller than in the measured structure from which it began. The calculation leaves out thermal and zero-point expansion.", "The magnetic order is undecided, since the lowest states are too close to rank with confidence. The spins lie 8.0 Å or more apart and hardly couple, so they would be paramagnetic at all but the lowest temperatures."], "on_the_method": {"known_error": "We have no test on magnets or on crystals of molecules or on bands as narrow as its electrons' and holes', whose masses depend strongly on the functional, and whose real carriers often hop as small polarons."}}, "run_times": {"this_property": ["r²SCAN+rVV10 single point with band energies, 4 runs (51 atoms, 80 k-points, spin-polarised): from 32 s (bands at 61 k-points) to 2.5 min (bands at 320 k-points) on 16 vCPUs, summing to 6.0 min.", "BoltzTraP2, band interpolation and Boltzmann transport (51 atoms, 11 bands, 260 irreducible k-points): 6 s on 4 vCPUs (AMD EPYC).", "Together these used 96 vCPU-minutes."]}}